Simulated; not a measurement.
{"formula": "Ga2GeTe4", "space_group": "I-4", "property": "band gap under pressure", "method": {"name": "r²SCAN+rVV10, from cells of slightly less and more volume with the shape and atoms relaxed, at 0 K", "program": "dft", "known_error": "In our tests of r²SCAN on nine mostly stiff crystals without moments, the gap's dE/d ln V was on average 1.0 eV from the measured one and its dE/dP 7 meV per GPa, though a soft crystal's error per GPa can be many times that."}, "notes": ["The slopes leave out spin–orbit coupling, which can change them."], "caution": "Some of these results are doubtful; see the notes after them.", "structure": {"cell": {"a": 6.429, "c": 11.164}, "sites": [["Ga", "2a", 0, 0, 0], ["Ga", "2c", 0, 0.5, 0.25], ["Ge", "2b", 0, 0, 0.5], ["Te", "8g", 0.2245, 0.2378, 0.8591]], "relaxed_in": "r²SCAN+rVV10", "starting_structure": "a calculated one from the Open Quantum Materials Database"}, "values": {"gap_slope_with_pressure_meV_per_GPa": -153, "gap_slope_with_log_volume_eV": 4.19, "least_direct_gap_slope_with_log_volume_eV": 1.83, "hydrostatic_bulk_modulus_GPa": 27.4}, "ground_state": {"method": "r²SCAN+rVV10", "program": "dft", "energy_above_hull_meV_per_atom": 109, "band_gap_eV": 0.28, "band_gap_with_spin_orbit_eV": 0.28, "magnetic_order": "none"}, "notes_on_the_results": {"notes": ["With 1% less and more volume (steps of 0.01 in ln V), and the shape and atoms relaxed, the pressure changes by +0.28 and −0.27 GPa, which is a bulk modulus of 27.4 GPa. Each 1% of volume changes a by 0.18% and c by 0.64%.", "The r²SCAN+rVV10 gap changes by −42 meV when squeezed and by +42 meV when stretched, so dE/d ln V is 4.19 eV and dE/dP is −152.9 meV per GPa.", "The least direct gap changes by −19 meV when squeezed and by +17 meV when stretched, so its dE/d ln V is 1.83 eV and its dE/dP is −66.7 meV per GPa.", "In this method a strain lowers the structure's energy, so it is mechanically unstable, and these results are for it with its symmetry kept.", "The remaining notes are on the crystal's structure and ground state.", "In r²SCAN+rVV10, a gap as narrow as this crystal's is often half the real one, or less."]}, "run_times": {"this_property": ["r²SCAN+rVV10 relaxation in a fixed cell, 7 runs (7 atoms, 200 k-points): from 7 s (1 step) to 19 s (4 steps) on 16 vCPUs, summing to 80 s.", "r²SCAN+rVV10 single point with band energies, 3 runs (7 atoms, 5×5×5 k-mesh, bands at 89 k-points): 7 to 21 s each on 16 vCPUs, summing to 35 s.", "Together these used 31 vCPU-minutes."]}}